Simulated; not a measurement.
{"formula": "SmHS", "space_group": "P-6m2", "property": "electric field gradients and quadrupole couplings", "method": {"name": "r²SCAN", "program": "our DFT code", "known_error": "In our tests on 74 crystals, 83 quadrupole couplings of various elements lay typically 10% from the measured ones, and within 25% four times in five, though small ones can be far off."}, "notes": ["The gradients are for atoms at rest. Vzz is the tensor's principal value of largest size. A coupling is the size of eQVzz/h, for the isotope's tabulated quadrupole moment Q (Stone, IAEA, INDC(NDS)-0833, 2021).", "Our tests had no ²H.", "Any hyperfine field from the 4f moments of Sm is left out.", "The remaining notes are on the crystal's structure and ground state.", "Sm is calculated as trivalent, with its 4f electrons held in the core, so their moment and levels are left out. Its PAW file is pslibrary's, regenerated with an added f projector that was set by agreement with VASP.", "Sm's empty 4f level may really lie below the conduction band, and narrow the gap.", "The gap in r²SCAN is usually too narrow, unless a real 4f level lies inside it."], "structure": {"cell": {"a": 3.839, "c": 3.824}, "sites": [["Sm", "1a", 0, 0, 0], ["H", "1c", "1/3", "2/3", 0], ["S", "1f", "2/3", "1/3", 0.5]], "relaxed_in": "r²SCAN", "starting_structure": "a calculated one from the Alexandria database"}, "values": {"sites": {"Sm": {"Vzz_1e21_V_per_m2": null}, "H": {"Vzz_1e21_V_per_m2": -0.53, "asymmetry": 0.0, "isotope": "2H", "quadrupole_coupling_size_MHz": 0.036, "highest_NQR_line_MHz": 0.027}, "S": {"Vzz_1e21_V_per_m2": 1.36, "asymmetry": 0.0, "Vzz_axis": "along c", "isotope": "33S", "quadrupole_coupling_size_MHz": 2.29, "highest_NQR_line_MHz": 1.14}}}, "ground_state": {"method": "r²SCAN", "program": "our DFT code", "energy_above_hull_meV_per_atom": 0, "magnetic_order_without_4f_moments": "none"}, "notes_on_the_results": {"notes": ["In 10²¹ V/m², Vzz comes out as +7.91 (asymmetry 0.00) at Sm. That isn't given as a value, since the 4f electrons are frozen as a round shell, which leaves out their own gradient.", "By Löwdin's projections, S's p orbital along the axis of Vzz holds 1.55 electrons, and the two across it 1.59 each on average. These counts move charge from anions to cations, so they compare only between sites with like neighbours, and to about 0.03 electron. In our tests an imbalance of under 0.2 electron followed the gradient poorly."]}, "run_times": {"this_property": ["Our DFT code, r²SCAN single point with electric field gradients (3 atoms, 10×10×10 k-mesh): 4 s on 4 vCPUs (Intel Xeon).", "Our DFT code, r²SCAN single point (3 atoms, 10×10×10 k-mesh): 7 s on 4 vCPUs (Intel Xeon).", "Together these used 44 vCPU-seconds."]}}